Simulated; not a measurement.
{"material": "amorphous SiO₂/largely crystalline HfO₂ with an oxide layer of 75% Y and 25% Tl", "family": "dipole layers between amorphous silica and largely crystalline hafnia", "design": {"dopant": "Tl", "codopant": "Y", "share": 75}, "added_cations_1e14_per_cm2": {"Tl": 1.81, "Y": 5.44}, "method": "Learned potentials made this structure. NEP89 quenched the two films, and PET-MAD relaxed them, and then, with every mass set to 25 u, melted the middle of the stack at 5000 K, held it at 3200 K for 4.5 ps, cooled it to 1400 K in 9 ps and then to 100 K, and relaxed it. r²SCAN at 500 eV (PAW, Γ point, dipole correction) then relaxed it for up to 12 steps, towards 0.12 eV/Å. Atoms tagged 0 stayed where the potentials put them, and those tagged 2 moved as one body. The undoped stacks' and crystalline oxides' values were calculated beforehand in the DFT code, with the same PAW files. A threshold shift is the vacuum step of a blank, which is the same stack with a layer of HfO₂, less this stack's.", "check_against_measurements": "This method missed its check: for six elements, differences between mean shifts were 0.32 V off, where 0.25 was allowed and predicting no change gives 0.44. That supports a large change's direction, and not its size. The other quantities are unchecked. No measured shift was compared for Tl. Measured with Y alone, in other stacks: −0.14 V for 0.1 nm of its oxide, and −0.22 V for 0.7 nm (Zheng et al., IEEE Transactions on Electron Devices, 2022).", "limits": "There is no silicon channel, gate metal or fixed charge, and the layer was put at the interface by hand. The potentials have no explicit long-range electrostatics. PET-MAD's energies favour large dipoles more than r²SCAN's do, so it probably exaggerates differences between layers. The slab's free faces can set its gap. The melt's height is fixed by an assumed volume for each oxide, which the added thickness mostly repeats.", "note": "This is one small glass. Its step scatters from glass to glass by 0.6 to 1.2 V, depending on the layer, so only the mean of many is a prediction. A state's shares are as the DFT code divides it among the atoms, and another division would give other shares.", "zero_of_the_shifts": "The blank only adds HfO₂ to HfO₂, which should shift nothing, yet its vacuum step lies 0.26 ± 0.05 V from that of the stack with no layer, for an unknown cause. So the zero of these shifts is unsure by about that much, and those from the blank were mostly more negative than the measured ones.", "threshold_shift_of_all_cells_V": {"mean": -0.614, "standard_error": 0.071, "cells": 126, "mean_from_the_stack_with_no_layer": -0.345}, "r2SCAN": {"vacuum_step_hafnia_less_silica_eV": -1.25, "slab_gap_eV": 3.686, "highest_filled_state_shares": {"O": 0.73, "Si": 0.01, "Hf": 0.01, "Y": 0.02, "Tl": 0.22}, "lowest_empty_state_shares": {"O": 0.39, "Si": 0.0, "Hf": 0.61, "Y": 0.0, "Tl": 0.0}, "threshold_shift_V": -0.243, "largest_force_left_eV_per_angstrom": 0.09, "dopants": {"Tl": {"effective_coordination_number": 3.51, "oxygen_bond_angstrom": 2.649, "share_of_its_oxygens_on_Si": 0.38, "share_of_its_oxygens_on_Hf": 0.62}, "Y": {"effective_coordination_number": 4.93, "oxygen_bond_angstrom": 2.228, "share_of_its_oxygens_on_Si": 0.22, "share_of_its_oxygens_on_Hf": 0.7}}, "Si_O_Si_bridges": 46, "oxygens_on_one_Si": 4, "O_O_bonds": 0}, "HSE06_on_that_structure": {"vacuum_step_hafnia_less_silica_eV": -1.373, "slab_gap_eV": 4.448}, "structure_from_the_learned_potentials": {"cell_angstrom": [10.5, 10.5, 29.0], "elements": "O Si Si O O Si Si O O Si O O Si O O O O O Si O O O O O O O O O Si O O Si O O O Si Si O O O Si O O O Si O O Si O O Si Si Si O Si O O O O Si O O Si Si Si O Si Si O O O O Hf Hf O Hf Hf O O O Hf Hf O O O O O O O O O O Hf O O O Hf Hf Hf O O O O O O Hf O Hf O O O O O O O O O Hf Hf Hf O O O Hf O O O Hf O O Hf Hf Hf O O Hf O O Hf O O Hf O Hf Y Y Y O Y O Y O Tl O O O O O Y Tl O O", "tags": "100010111110100100110000101010101110111100001000010111000110101000100110121112112212122212122221121221112221121211222221211111121211212222111122111111111111111111", "positions_angstrom": [[9.916, 10.251, 10.055], [2.773, 7.508, 5.978], [5.548, 6.995, 6.782], [3.584, 1.217, 7.723], [3.081, 1.642, 10.218], [3.217, 6.475, 8.488], [1.46, 7.108, 10.724], [3.679, 3.555, 12.171], [4.949, 10.305, 9.579], [4.219, 0.142, 13.229], [8.663, 2.538, 8.968], [2.497, 7.604, 7.577], [2.764, 2.319, 11.654], [8.548, 8.969, 5.82], [0.393, 4.509, 6.556], [8.554, 0.417, 12.257], [6.854, 7.806, 7.294], [10.115, 5.268, 8.919], [4.303, 1.27, 9.225], [3.824, 9.045, 13.452], [9.142, 8.653, 8.39], [6.147, 5.694, 6.02], [2.276, 0.732, 5.59], [8.913, 0.657, 7.357], [3.907, 6.328, 12.702], [10.33, 0.14, 5.212], [1.319, 2.99, 11.491], [8.212, 4.478, 7.264], [0.447, 4.269, 12.031], [4.796, 1.503, 5.44], [0.816, 5.79, 11.426], [2.027, 4.667, 6.51], [2.849, 6.606, 10.025], [0.448, 4.213, 13.633], [5.426, 2.393, 9.722], [0.05, 9.358, 8.81], [5.869, 3.951, 9.501], [2.97, 1.068, 12.717], [5.482, 0.107, 12.142], [4.923, 0.817, 14.49], [6.69, 4.342, 6.721], [7.545, 0.778, 5.096], [4.416, 7.71, 5.825], [2.776, 3.269, 6.1], [5.704, 9.567, 10.851], [5.593, 3.934, 7.863], [2.401, 5.958, 5.542], [9.656, 5.201, 7.372], [9.346, 6.672, 6.761], [9.515, 3.976, 11.22], [8.824, 0.057, 5.825], [4.651, 4.853, 12.12], [8.445, 10.234, 10.85], [0.768, 8.122, 9.663], [1.202, 10.078, 5.918], [2.55, 5.073, 7.998], [4.798, 6.534, 8.142], [7.253, 9.009, 10.933], [5.042, 4.915, 10.532], [6.364, 1.635, 5.853], [7.376, 4.496, 9.829], [6.475, 1.238, 7.436], [8.941, 3.996, 9.701], [3.366, 1.736, 6.207], [7.773, 1.135, 8.419], [0.888, 9.844, 7.508], [3.636, 7.916, 12.262], [8.456, 7.984, 7.086], [6.737, 3.186, 5.608], [4.748, 8.28, 11.15], [7.438, 0.507, 9.799], [1.851, 8.677, 5.324], [4.58, 3.222, 19.757], [4.589, 2.179, 23.478], [1.671, 4.267, 17.984], [7.93, 3.318, 19.819], [1.042, 8.362, 19.714], [2.838, 1.031, 23.902], [4.358, 9.836, 18.206], [6.366, 9.465, 20.156], [2.835, 10.097, 22.374], [6.341, 10.095, 22.373], [1.05, 6.824, 18.204], [4.588, 3.432, 21.896], [4.57, 4.442, 18.046], [6.34, 8.722, 23.843], [9.838, 8.721, 23.854], [8.099, 8.684, 21.891], [3.32, 3.922, 15.31], [2.836, 6.283, 23.903], [4.945, 6.985, 18.817], [4.588, 0.708, 22.087], [9.836, 4.841, 22.379], [8.088, 5.96, 22.083], [6.339, 1.03, 23.901], [2.73, 9.873, 20.252], [8.264, 8.496, 19.782], [4.588, 7.43, 23.475], [2.935, 5.933, 18.349], [1.08, 8.684, 21.891], [8.091, 3.434, 21.894], [1.118, 9.664, 18.102], [7.747, 4.246, 17.995], [6.304, 2.101, 20.055], [1.087, 0.711, 22.086], [2.835, 4.843, 22.381], [4.587, 5.957, 22.088], [1.262, 3.4, 19.749], [6.241, 6.234, 16.207], [6.34, 3.472, 23.849], [6.643, 1.757, 16.571], [8.09, 0.711, 22.083], [2.439, 1.536, 16.651], [8.231, 9.586, 18.014], [1.087, 3.432, 21.899], [2.834, 8.723, 23.843], [6.338, 6.282, 23.902], [8.09, 2.178, 23.476], [6.338, 4.844, 22.378], [6.228, 5.644, 18.132], [4.589, 8.682, 21.891], [3.185, 6.629, 16.519], [2.773, 7.36, 19.892], [8.42, 2.798, 16.513], [9.89, 4.308, 16.652], [0.745, 1.638, 18.972], [9.813, 9.846, 20.157], [8.09, 7.43, 23.474], [7.581, 9.582, 14.971], [9.834, 3.47, 23.852], [9.944, 0.408, 18.105], [2.736, 0.717, 18.502], [1.085, 7.431, 23.475], [2.919, 4.658, 20.245], [9.835, 6.278, 23.903], [9.838, 10.092, 22.376], [9.838, 1.027, 23.904], [1.086, 5.958, 22.087], [4.402, 8.635, 19.777], [6.34, 4.685, 20.185], [4.518, 1.822, 18.243], [9.768, 5.911, 17.957], [2.838, 3.472, 23.854], [1.087, 2.177, 23.481], [7.696, 8.05, 16.291], [4.445, 2.262, 16.087], [7.262, 0.833, 13.95], [2.062, 8.048, 11.921], [6.374, 0.605, 18.429], [9.835, 7.242, 19.901], [4.415, 5.721, 15.02], [9.559, 7.068, 16.425], [8.282, 5.121, 13.77], [9.948, 1.473, 16.408], [5.697, 4.728, 13.311], [9.84, 4.284, 20.037], [2.89, 2.122, 20.035], [8.075, 2.843, 14.604], [1.214, 3.326, 15.804], [1.327, 8.223, 15.75], [8.482, 1.77, 18.643], [7.805, 6.935, 18.484]]}, "structure_after_r2SCAN": {"cell_angstrom": [10.5, 10.5, 29.0], "elements": "O Si Si O O Si Si O O Si O O Si O O O O O Si O O O O O O O O O Si O O Si O O O Si Si O O O Si O O O Si O O Si O O Si Si Si O Si O O O O Si O O Si Si Si O Si Si O O O O Hf Hf O Hf Hf O O O Hf Hf O O O O O O O O O O Hf O O O Hf Hf Hf O O O O O O Hf O Hf O O O O O O O O O Hf Hf Hf O O O Hf O O O Hf O O Hf Hf Hf O O Hf O O Hf O O Hf O Hf Y Y Y O Y O Y O Tl O O O O O Y Tl O O", "tags": "100010111110100100110000101010101110111100001000010111000110101000100110121112112212122212122221121221112221121211222221211111121211212222111122111111111111111111", "positions_angstrom": [[9.918, 10.254, 10.046], [2.773, 7.508, 5.978], [5.548, 6.995, 6.782], [3.584, 1.217, 7.723], [3.076, 1.628, 10.17], [3.217, 6.475, 8.488], [1.455, 7.121, 10.705], [3.686, 3.517, 12.123], [4.966, 10.287, 9.511], [4.197, 0.159, 13.138], [8.66, 2.533, 8.955], [2.497, 7.604, 7.577], [2.742, 2.309, 11.595], [8.548, 8.969, 5.82], [0.393, 4.509, 6.556], [8.559, 0.498, 12.225], [6.854, 7.806, 7.294], [10.115, 5.268, 8.919], [4.315, 1.258, 9.206], [3.859, 9.052, 13.384], [9.142, 8.653, 8.39], [6.147, 5.694, 6.02], [2.276, 0.732, 5.59], [8.913, 0.657, 7.357], [3.878, 6.334, 12.596], [10.33, 0.14, 5.212], [1.316, 3.019, 11.411], [8.212, 4.478, 7.264], [0.434, 4.284, 11.962], [4.796, 1.503, 5.44], [0.797, 5.811, 11.386], [2.027, 4.667, 6.51], [2.848, 6.612, 10.02], [0.424, 4.246, 13.552], [5.435, 2.378, 9.716], [0.05, 9.358, 8.81], [5.862, 3.938, 9.493], [2.907, 1.034, 12.632], [5.45, 0.147, 12.043], [4.876, 0.916, 14.359], [6.69, 4.342, 6.721], [7.545, 0.778, 5.096], [4.416, 7.71, 5.825], [2.776, 3.269, 6.1], [5.727, 9.578, 10.797], [5.593, 3.934, 7.863], [2.401, 5.958, 5.542], [9.656, 5.201, 7.372], [9.346, 6.672, 6.761], [9.5, 3.977, 11.187], [8.824, 0.057, 5.825], [4.622, 4.84, 12.066], [8.452, 10.258, 10.852], [0.761, 8.115, 9.639], [1.202, 10.078, 5.918], [2.55, 5.073, 7.998], [4.798, 6.534, 8.142], [7.279, 9.022, 10.936], [5.009, 4.91, 10.483], [6.364, 1.635, 5.853], [7.365, 4.487, 9.825], [6.475, 1.238, 7.436], [8.928, 3.997, 9.676], [3.366, 1.736, 6.207], [7.773, 1.135, 8.419], [0.888, 9.844, 7.508], [3.648, 7.932, 12.184], [8.456, 7.984, 7.086], [6.737, 3.186, 5.608], [4.772, 8.285, 11.086], [7.43, 0.509, 9.795], [1.851, 8.677, 5.324], [4.501, 3.41, 19.489], [4.51, 2.375, 23.206], [1.635, 4.44, 17.739], [7.859, 3.505, 19.556], [0.966, 8.552, 19.452], [2.759, 1.226, 23.63], [4.289, 10.02, 17.932], [6.29, 9.68, 19.89], [2.757, 10.292, 22.103], [6.262, 10.291, 22.101], [0.971, 6.991, 17.973], [4.509, 3.628, 21.624], [4.507, 4.634, 17.769], [6.262, 8.918, 23.571], [9.76, 8.917, 23.582], [8.02, 8.88, 21.62], [3.234, 4.102, 15.109], [2.757, 6.479, 23.632], [4.872, 7.176, 18.58], [4.51, 0.903, 21.816], [9.757, 5.037, 22.107], [8.009, 6.156, 21.812], [6.26, 1.226, 23.629], [2.652, 10.07, 19.982], [8.186, 8.713, 19.524], [4.509, 7.625, 23.203], [2.859, 6.13, 18.114], [1.001, 8.879, 21.62], [8.012, 3.63, 21.623], [1.039, 9.846, 17.833], [7.685, 4.45, 17.754], [6.229, 2.3, 19.776], [1.008, 0.906, 21.814], [2.756, 5.039, 22.11], [4.508, 6.153, 21.817], [1.186, 3.584, 19.483], [6.196, 6.41, 15.992], [6.261, 3.667, 23.578], [6.586, 2.003, 16.308], [8.012, 0.906, 21.811], [2.379, 1.682, 16.39], [8.157, 9.784, 17.754], [1.008, 3.628, 21.627], [2.755, 8.918, 23.571], [6.259, 6.478, 23.63], [8.012, 2.373, 23.205], [6.259, 5.04, 22.106], [6.158, 5.835, 17.915], [4.51, 8.878, 21.62], [3.123, 6.854, 16.3], [2.7, 7.569, 19.631], [8.386, 3.02, 16.273], [9.836, 4.506, 16.452], [0.674, 1.839, 18.681], [9.738, 10.055, 19.891], [8.011, 7.625, 23.202], [7.429, 9.795, 14.82], [9.755, 3.665, 23.581], [9.872, 0.591, 17.84], [2.666, 0.902, 18.246], [1.006, 7.626, 23.204], [2.848, 4.854, 19.981], [9.756, 6.474, 23.632], [9.76, 10.287, 22.105], [9.759, 1.222, 23.632], [1.007, 6.154, 21.816], [4.333, 8.836, 19.508], [6.259, 4.877, 19.927], [4.442, 2.008, 17.99], [9.678, 6.116, 17.736], [2.759, 3.668, 23.582], [1.008, 2.372, 23.209], [7.6, 8.224, 16.064], [4.37, 2.451, 15.848], [7.201, 1.058, 13.824], [2.068, 8.083, 11.877], [6.309, 0.805, 18.143], [9.751, 7.453, 19.652], [4.363, 5.881, 14.884], [9.471, 7.267, 16.203], [8.241, 5.327, 13.532], [9.864, 1.65, 16.151], [5.675, 4.746, 13.248], [9.765, 4.485, 19.771], [2.812, 2.315, 19.774], [8.065, 3.081, 14.37], [1.155, 3.477, 15.614], [1.259, 8.412, 15.49], [8.424, 1.958, 18.398], [7.71, 7.144, 18.261]]}, "run_times": ["melt and quench of 2 cells with the learned potential PET-MAD, 64 runs (162 atoms): 1,993 to 5,493 s each on 4 vCPUs (AMD EPYC, Intel Xeon).", "r²SCAN relaxation, 126 runs (162 atoms): 98 to 1,571 s each on 16 vCPUs (AMD EPYC, Intel Xeon).", "HSE06 single point, 3 runs (162 atoms): 834 to 1,563 s each on 16 vCPUs (Intel Xeon)."]}